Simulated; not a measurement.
{"material": "amorphous Fe₆₉B₂₆W₅", "nominal_atomic_percent": {"B": 26.0, "Fe": 69.0, "W": 5.0}, "how_its_cells_were_made": "The learned potential PET-OMat-S 1.0 cooled 4 melts of about 100 atoms (starting temperature 2400 to 2700 K) at 66 to 74 K/ps, with its pressure corrected to DFT's, to 45% of their starting temperature, and then to 300 K in a few ps. VASP, in r²SCAN at one k-point, with collinear spin from a ferromagnetic start, then relaxed each glass's atoms and volume at 0 K. So fast a quench leaves more disorder than a real glass has, and the composition may really crystallise or unmix.", "cell": "Number 1 of 4. One cell's values scatter about the glass's.", "atoms_in_the_cell": {"B": 26, "Fe": 69, "W": 5}, "structure": {"method": "A learned potential's quench, relaxed in r²SCAN by VASP.", "cubic_cell_side_angstrom": 10.124, "positions_angstrom": {"B": [[5.59, 1.04, 5.63], [8.45, 6.96, 9.82], [1.62, 9.36, 9.07], [9.58, 1.14, 9.92], [6.24, 1.09, 2.25], [9.4, 6.29, 6.98], [3.32, 5.75, 8.35], [8.54, 9.29, 7.85], [7.97, 5.96, 3.51], [6.72, 7.63, 9.79], [4.91, 3.72, 3.79], [3.44, 2.41, 7.34], [6.18, 4.07, 5.17], [6.48, 8.37, 4.94], [8.35, 3.3, 7.98], [4.22, 8.49, 2.34], [1.99, 1.97, 8.18], [1.81, 0.55, 1.81], [1.57, 8.67, 7.19], [7.03, 4.32, 1.02], [2.81, 9.07, 5.87], [9.58, 5.28, 3.8], [9.37, 9.04, 4.66], [2.61, 6.03, 4.43], [5.76, 5.51, 1.3], [6.78, 5.69, 4.85]], "Fe": [[7.98, 1.2, 8.45], [7.81, 7.33, 7.86], [5.26, 1.25, 7.67], [6.24, 1.11, 0.07], [2.35, 3.9, 8.74], [0.66, 5.84, 5.3], [9.17, 5.24, 8.9], [9.19, 2.07, 6.27], [2.75, 9.62, 3.52], [6.38, 3.28, 9.0], [8.94, 1.2, 3.95], [0.72, 4.26, 0.36], [6.88, 2.64, 6.55], [2.72, 3.17, 1.43], [2.61, 4.66, 6.41], [2.52, 8.75, 0.81], [0.19, 2.14, 1.65], [2.75, 0.23, 7.62], [4.01, 2.28, 9.46], [9.8, 8.26, 6.51], [8.33, 0.62, 1.5], [3.94, 7.71, 4.39], [0.04, 7.89, 8.77], [0.18, 3.31, 4.18], [4.44, 4.73, 9.93], [1.82, 1.19, 10.0], [0.19, 0.31, 7.98], [7.78, 9.06, 3.25], [4.62, 5.44, 4.97], [1.7, 1.65, 3.61], [1.22, 6.06, 7.95], [5.27, 3.08, 1.62], [5.94, 7.16, 3.22], [0.83, 0.19, 5.53], [8.29, 9.06, 9.94], [7.73, 2.74, 2.29], [4.71, 7.28, 0.68], [8.23, 4.08, 4.75], [6.43, 9.26, 8.41], [6.23, 9.08, 1.3], [8.45, 3.01, 0.06], [5.09, 7.07, 8.44], [4.28, 9.64, 9.33], [2.19, 7.31, 2.52], [2.84, 7.8, 8.74], [7.44, 5.02, 6.99], [6.8, 5.57, 9.52], [6.53, 2.14, 4.15], [1.59, 2.46, 6.23], [4.86, 9.14, 6.53], [3.43, 0.91, 5.49], [8.97, 4.78, 1.87], [10.06, 4.22, 6.85], [0.39, 9.75, 3.02], [7.53, 6.84, 1.52], [0.11, 2.67, 8.66], [2.44, 5.97, 0.29], [1.39, 7.98, 4.82], [8.21, 7.14, 5.23], [4.91, 4.63, 7.41], [4.53, 2.96, 5.71], [1.23, 5.06, 2.67], [0.32, 9.57, 0.66], [2.75, 3.79, 4.18], [5.94, 6.98, 6.27], [6.48, 4.72, 3.02], [0.18, 6.77, 0.74], [3.21, 6.96, 6.52], [4.16, 1.89, 3.49]], "W": [[7.58, 9.98, 5.95], [3.89, 5.42, 2.51], [4.06, 0.61, 1.47], [5.36, 9.83, 3.83], [9.7, 7.32, 3.03]]}}, "density": {"method": "The volume that VASP's r²SCAN gave after the learned potential's quench.", "known_error": "Against 31 measured amorphous metals it was 3% high on average, and its root-mean-square error in a change was 9%.", "g_per_cm3": 8.09}}